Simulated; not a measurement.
{"material": "amorphous Si₅₉Al₃₃Li₈ oxide", "family": "silicate glasses and oxynitrides", "design": {"base": "Si", "second": "Al", "second_percent": 33, "third": "Li", "third_percent": 8, "fourth": null, "fourth_percent": 0, "nitrogen": 0}, "nominal_atomic_percent": {"Al": 12.15, "Li": 2.95, "O": 63.17, "Si": 21.73}, "method": "One cell of this glass, which learned potentials quenched from the melt and DFT then relaxed. One cell's values scatter about the glass's. Springs kept the hot anions from pairing. So fast a quench leaves more disorder than a real glass has, and the composition may really crystallise or unmix. VASP then calculated the cells in r²SCAN+rVV10 at one k-point, without spin. A cell counts as relaxed if no force is over 0.15 eV/Å. A learned potential proposes how the ions follow a strain or a field, and directions in which it slides are pinned. That can leave one cell's modulus a fifth too high. The moduli are Voigt's averages, an upper bound. Neighbours are counted within 1.32 times the cation's usual distance to its three nearest anions, and their means are over the cations. The mean bond length averages each kind of bond's median. The formation energy is from the elements' crystals and molecules, whose runs had their own cutoff and k-meshes, with no correction. The electrons' responses are plain r²SCAN's. The spectrum is of independent electrons on a finer mesh, with the empty bands raised by HSE06's shift. Tauc's line is fitted where α is 30,000 to 200,000 per cm, and no gap is given where it ends well below the cells' lowest transitions. The index is at 633 nm, from ε∞ in a finite field, with that spectrum's dispersion.", "check_against_measurements": {"summary": "Against measurements on dense films and bulk glasses of oxides and oxynitrides, this method's mean error, and its root-mean-square error in a change, were: density 1% low and 5% (45 cases); Young's modulus 18% low and 21% (29 cases); index 1% high and 3% (34 cases); dielectric constant κ 3% low and 37% (76 cases); Tauc gap 13% low and 23% (31 cases, and 1 with no value). Over amorphous materials of all sorts, they were 1% high and 2% for 50 bond lengths, and 1% high and 13% for 53 coordination numbers. No formation energy or thermal conductivity was compared.", "properties": {"density": {"bar": "met", "least_change_taken_as_resolved": "12%"}, "Young's modulus": {"bar": "missed, with an error in a change of 21% (23% among films), against a bar of 11% and 64% for predicting no change", "least_change_taken_as_resolved": "26%"}, "refractive index": {"bar": "missed, with an error in a change of 4.1% among films, against a bar of 3.5% and 19% for predicting no change", "least_change_taken_as_resolved": "7%"}, "dielectric constant κ": {"bar": "missed, with an error in a change of 37% (45% among films), against a bar of 15% and 90% for predicting no change", "least_change_taken_as_resolved": "57%"}, "Tauc gap": {"bar": "missed, with an error in a change of 23%, against a bar of 9% and 39% for predicting no change", "least_change_taken_as_resolved": "26%"}, "mean bond length": {"bar": "missed, with an error in a change of 2.7% among films, against a bar of 2% and 22% for predicting no change", "least_change_taken_as_resolved": "4%"}, "mean coordination number": {"bar": "missed, with an error in a change of 13% (15% among films), against a bar of 10% and 69% for predicting no change", "least_change_taken_as_resolved": "17%"}}}, "atoms_in_the_cell": {"Al": 13, "Li": 3, "O": 65, "Si": 22}, "density_g_per_cm3": 2.518, "youngs_modulus_gpa": 93.372, "mean_coordination": 4.026, "mean_bond_length_angstrom": 1.7, "formation_energy_ev_per_atom": -2.992, "static_dielectric_constant": 5.19, "refractive_index": 1.543, "tauc_gap_ev": 6.436, "bulk_modulus_gpa": 65.425, "shear_modulus_gpa": 36.989, "electronic_dielectric_constant": 2.351, "hse06_gap_between_levels_at_gamma_ev": 5.981, "failures": [], "structure_from_the_learned_potential": {"cubic_cell_side_angstrom": 11.028, "positions_angstrom": {"Al": [[4.53, 3.581, 3.831], [1.559, 5.756, 8.769], [7.977, 2.337, 1.92], [4.734, 8.942, 4.052], [7.418, 10.767, 10.753], [2.108, 9.054, 3.701], [9.935, 1.388, 0.523], [8.09, 5.209, 3.322], [3.243, 10.965, 5.899], [10.265, 9.83, 4.801], [8.385, 0.319, 6.71], [5.545, 8.464, 0.992], [10.736, 4.065, 2.242]], "Li": [[5.603, 0.147, 2.085], [1.332, 6.38, 1.01], [6.364, 4.955, 0.91]], "O": [[1.013, 4.21, 9.114], [10.125, 0.307, 6.003], [2.648, 2.967, 0.159], [6.303, 0.186, 9.484], [2.98, 3.125, 4.399], [6.229, 6.969, 0.455], [3.164, 5.525, 1.493], [1.601, 9.532, 1.076], [8.558, 9.792, 9.842], [10.781, 2.217, 10.339], [4.254, 3.289, 2.139], [4.505, 0.8, 5.16], [1.409, 3.782, 2.257], [5.811, 2.968, 4.824], [10.375, 10.827, 0.961], [0.749, 3.815, 5.521], [1.728, 1.3, 5.866], [2.396, 9.046, 9.038], [4.924, 5.249, 6.194], [6.042, 10.021, 3.711], [9.544, 3.868, 8.628], [6.982, 7.867, 9.099], [10.585, 5.534, 1.277], [9.874, 4.658, 3.817], [0.653, 9.894, 3.867], [8.483, 6.631, 2.428], [8.146, 1.277, 0.438], [0.915, 10.599, 7.652], [6.547, 9.889, 0.972], [3.474, 10.94, 7.598], [0.194, 2.133, 7.735], [7.247, 4.218, 7.516], [7.039, 5.638, 4.613], [2.395, 7.318, 3.285], [4.238, 1.802, 9.545], [2.864, 5.917, 7.7], [10.478, 8.473, 5.845], [4.526, 5.47, 3.744], [7.443, 3.981, 2.213], [9.207, 3.525, 5.981], [8.817, 6.924, 10.844], [7.929, 9.813, 7.278], [10.327, 5.905, 6.252], [5.292, 7.66, 5.109], [6.553, 2.798, 9.596], [3.212, 9.411, 5.087], [3.459, 9.846, 2.747], [4.845, 4.528, 8.65], [4.04, 8.987, 0.293], [0.626, 7.261, 8.043], [10.485, 8.138, 1.469], [3.523, 0.531, 0.837], [1.598, 6.789, 10.211], [7.204, 1.122, 2.902], [7.045, 5.251, 9.959], [9.209, 7.711, 8.032], [2.031, 0.597, 9.8], [3.05, 3.44, 6.951], [0.031, 9.004, 10.121], [8.711, 10.178, 4.123], [4.832, 7.69, 2.524], [9.788, 2.59, 1.889], [5.668, 1.781, 7.335], [8.388, 1.727, 7.671], [7.137, 0.724, 5.444]], "Si": [[5.574, 6.116, 5.005], [5.722, 1.653, 5.732], [0.025, 9.44, 0.673], [3.679, 6.523, 2.712], [10.349, 7.379, 6.964], [6.406, 4.235, 8.894], [3.915, 4.789, 7.352], [0.402, 0.849, 6.835], [2.845, 3.821, 1.538], [2.282, 10.583, 8.575], [1.15, 8.121, 9.418], [5.713, 1.54, 8.957], [7.331, 10.927, 3.946], [10.915, 3.098, 9.037], [3.148, 9.981, 1.143], [8.579, 3.3, 7.462], [8.183, 8.885, 8.566], [3.11, 1.517, 10.619], [9.553, 6.808, 1.263], [7.298, 6.827, 10.292], [10.328, 4.522, 5.414], [2.131, 2.985, 5.698]]}}, "structure_relaxed_by_dft": {"cubic_cell_side_angstrom": 11.02, "positions_angstrom": {"Al": [[4.548, 3.576, 3.818], [1.554, 5.759, 8.766], [7.97, 2.338, 1.918], [4.732, 8.934, 4.053], [7.411, 10.76, 10.745], [2.108, 9.056, 3.709], [9.922, 1.387, 0.528], [8.084, 5.205, 3.325], [3.242, 10.962, 5.889], [10.267, 9.835, 4.796], [8.384, 0.322, 6.701], [5.543, 8.459, 0.998], [10.727, 4.056, 2.243]], "Li": [[5.578, 0.163, 2.088], [1.329, 6.368, 1.02], [6.34, 4.951, 0.919]], "O": [[1.018, 4.209, 9.104], [10.117, 0.308, 5.999], [2.639, 2.971, 0.158], [6.292, 0.179, 9.479], [2.999, 3.129, 4.389], [6.223, 6.965, 0.458], [3.161, 5.521, 1.499], [1.601, 9.526, 1.084], [8.549, 9.785, 9.829], [10.766, 2.214, 10.334], [4.265, 3.287, 2.125], [4.502, 0.808, 5.153], [1.408, 3.779, 2.266], [5.825, 2.974, 4.822], [10.363, 10.82, 0.97], [0.755, 3.807, 5.506], [1.729, 1.295, 5.855], [2.4, 9.041, 9.039], [4.913, 5.234, 6.189], [6.038, 10.012, 3.713], [9.536, 3.872, 8.621], [6.973, 7.856, 9.084], [10.57, 5.517, 1.269], [9.868, 4.652, 3.806], [0.665, 9.92, 3.868], [8.473, 6.629, 2.429], [8.135, 1.277, 0.435], [0.909, 10.588, 7.647], [6.545, 9.881, 0.972], [3.472, 10.938, 7.588], [0.198, 2.132, 7.732], [7.234, 4.214, 7.509], [7.044, 5.633, 4.624], [2.399, 7.322, 3.288], [4.233, 1.803, 9.542], [2.847, 5.909, 7.682], [10.488, 8.475, 5.835], [4.533, 5.465, 3.739], [7.432, 3.98, 2.216], [9.206, 3.52, 5.975], [8.811, 6.924, 10.832], [7.915, 9.812, 7.267], [10.326, 5.899, 6.243], [5.283, 7.652, 5.112], [6.545, 2.792, 9.594], [3.214, 9.405, 5.089], [3.468, 9.836, 2.751], [4.832, 4.525, 8.649], [4.04, 8.982, 0.296], [0.621, 7.261, 8.043], [10.483, 8.124, 1.469], [3.514, 0.536, 0.841], [1.602, 6.786, 10.211], [7.203, 1.121, 2.899], [7.038, 5.246, 9.951], [9.197, 7.705, 8.011], [2.024, 0.595, 9.792], [3.048, 3.42, 6.95], [0.03, 9.005, 10.117], [8.713, 10.165, 4.115], [4.834, 7.685, 2.523], [9.78, 2.583, 1.893], [5.663, 1.785, 7.328], [8.384, 1.724, 7.669], [7.135, 0.721, 5.438]], "Si": [[5.574, 6.107, 5.012], [5.725, 1.654, 5.725], [0.026, 9.433, 0.68], [3.683, 6.518, 2.717], [10.348, 7.375, 6.952], [6.393, 4.229, 8.889], [3.902, 4.778, 7.348], [0.404, 0.851, 6.83], [2.844, 3.818, 1.542], [2.282, 10.574, 8.567], [1.151, 8.119, 9.418], [5.704, 1.534, 8.948], [7.33, 10.916, 3.942], [10.908, 3.098, 9.033], [3.148, 9.976, 1.148], [8.571, 3.299, 7.454], [8.17, 8.876, 8.55], [3.1, 1.522, 10.611], [9.544, 6.797, 1.26], [7.288, 6.821, 10.283], [10.327, 4.517, 5.402], [2.138, 2.977, 5.683]]}}, "run_times": ["melt and quench on the learned potential PET-MAD-S 1.6 (with VASP's single points, to correct its pressure), 6 runs (98 to 103 atoms): 2,687 to 7,075 s each on 4 vCPUs (AMD EPYC, Intel Xeon).", "r²SCAN+rVV10 relaxation in VASP, 6 runs (98 to 103 atoms): 231 to 521 s each on 16 vCPUs (AMD EPYC, Intel Xeon).", "r²SCAN response to a field in VASP, 4 runs (98 to 103 atoms): 579 to 1,379 s each on 16 vCPUs (AMD EPYC, Intel Xeon).", "r²SCAN response to a field in VASP (again, by damped steps, as the Born charges had missed their sum rule), 3 runs (98 to 103 atoms): 840 to 1,505 s each on 16 vCPUs (AMD EPYC, Intel Xeon).", "r²SCAN+rVV10 force constants in VASP, 4 runs (98 to 103 atoms): 366 to 596 s each on 16 vCPUs (AMD EPYC, Intel Xeon).", "r²SCAN+rVV10 elastic constants in VASP, 6 runs (98 to 103 atoms): 586 to 974 s each on 16 vCPUs (AMD EPYC, Intel Xeon).", "HSE06 levels in VASP, 4 runs (98 to 103 atoms): 130 to 184 s each on 16 vCPUs (AMD EPYC, Intel Xeon).", "r²SCAN optical spectrum in VASP, 4 runs (98 to 103 atoms): 322 to 573 s each on 16 vCPUs (AMD EPYC, Intel Xeon)."]}